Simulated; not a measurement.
{"formula": "LiCa3OsO6", "space_group": "R-3c", "property": "sound speeds, the Debye temperature, and rough estimates of the thermal conductivity", "method": {"name": "Christoffel's equation for sound, starting from the crystal as relaxed in AM05", "program": "VASP 6.6.1", "run_in": "AM05", "by_quantity": ["Debye temperature, longitudinal speed of sound, transverse speed of sound: AM05, from the elastic constants"], "in_general": "The elastic constants, from strained cells in the ground state's own method, give the speeds and the Debye temperature. Cahill's model gives the conductivity of a glass, and Slack's formula a rough one for the crystal, with no scattering calculated and the anharmonicity guessed from Poisson's ratio. In our test on 51 measured crystals, with r²SCAN's elastic constants, Slack's was typically off by a factor of 2.6, either way. The ground state's own program gives the stresses. Our own scripts fit the elastic constants to them, and apply the published formulas."}, "values": {"longitudinal_sound_speed_of_a_polycrystal_in_km/s": 5.95, "shear_sound_speed_of_a_polycrystal_in_km/s": 3.36, "Debye_mean_of_the_sound_speeds_in_km/s": 3.73, "highest_sound_speed_in_any_direction_in_km/s": 6.32, "lowest_sound_speed_in_any_direction_in_km/s": 3.05, "acoustic_impedance_of_a_polycrystal_in_MRayl": 31.2, "Debye_temperature_from_the_elastic_constants_in_K": 486, "least_lattice_thermal_conductivity_at_300_K_by_Cahill's_model_in_W/(m_K)": 1.15, "lattice_thermal_conductivity_at_300_K_by_Slack's_formula_in_W/(m_K)": 5.4}, "structure": {"cell": {"a": 9.207, "c": 10.716}, "sites": [["Li", "6a", 0, 0, 0.25], ["Ca", "18e", 0.3546, 0, 0.25], ["Os", "6b", 0, 0, 0], ["O", "36f", 0.0276, 0.1845, 0.3934]], "relaxed_in": "AM05", "starting_structure": "a measured one from the Crystallography Open Database"}, "notes_on_the_results": {"notes": ["Sound, from the elastic constants by VASP's AM05: in a polycrystal 5.95 km/s lengthwise and 3.36 in shear, from a bulk modulus of 106 GPa, a shear modulus of 59.3 GPa and a density of 5.24 g/cm³. Its acoustic impedance is 31.2 MRayl.", "The three waves' speeds in km/s are 5.87, 3.48 and 3.05 along a; 6.32, 3.47 and 3.47 along c. Over all directions they range from 3.05 to 6.32.", "Debye temperature: 486 K, from a mean speed of 3.73 km/s, which is over the single crystal's directions and weights the slowest waves most.", "Cahill's model gives 1.15 W/(m K) at 300 K for the conductivity that its lattice would have as a glass, which is roughly the least that it could have.", "Slack's formula gives 5.4 W/(m K) at 300 K, for 22 atoms in the primitive cell and a Grüneisen parameter of 1.58, which is only guessed from Poisson's ratio, 0.27. No scattering of phonons was calculated."]}, "run_times": {"this_calculation": ["The learned potential PET-OMat, finite-difference Hessian to precondition DFT's relaxation, 5 runs (22 atoms): 13 to 15 s each on 4 vCPUs (AMD EPYC), summing to 70 s.", "VASP, AM05 relaxation in a fixed cell for the elastic constants, 5 runs (22 atoms, 256 k-points, spin-polarised): from 4.6 min (2 steps) to 27 min (3 steps) on 32 vCPUs, summing to 1.8 h.", "Together these used 56 vCPU-hours."]}}